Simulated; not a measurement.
{"formula": "C8H8N8O7", "space_group": "P-1", "property": "effective masses", "method": {"name": "r²SCAN+rVV10 without spin–orbit coupling or phonons, as the bare bands' conductivity masses, averaged over each edge's carriers at 300 K", "program": "The DFT code and BoltzTraP2 26.3.1"}, "notes": ["A carrier's mass is the harmonic mean over directions.", "The distance to the next band is the least at one k-point, among the states within 0.1 eV of the edge.", "A density-of-states mass gives the effective density of states at 300 K, and can lie under the conductivity mass where a band isn't parabolic.", "Values are capped at 50 mₑ. A heavier mass is only rough, and the interpolation's noise can make it far too light.", "Coordinates of k are in the reciprocal axes of the conventional cell.", "The remaining notes are on the crystal's structure and ground state.", "In a crystal of molecules, the gap in r²SCAN+rVV10 was typically 35 to 45% narrower than by G₀W₀ in our tests."], "structure": {"cell": {"a": 5.723, "b": 9.813, "c": 11.467, "alpha": 105.31, "beta": 101.77, "gamma": 96.02}, "sites": [["C", "2i", 0.0487, 0.3629, 0.3597], ["C", "2i", 0.0721, 0.383, 0.2476], ["C", "2i", 0.1005, 0.2245, 0.8059], ["C", "2i", 0.1159, 0.6759, 0.8676], ["C", "2i", 0.1607, 0.7166, 0.6345], ["C", "2i", 0.3236, 0.7625, 0.8514], ["C", "2i", 0.3339, 0.1539, 0.6413], ["C", "2i", 0.3487, 0.7802, 0.7398], ["H", "2i", 0.1762, 0.815, 0.103], ["H", "2i", 0.1944, 0.4084, 0.4424], ["H", "2i", 0.1567, 0.4073, 0.9453], ["H", "2i", 0.2539, 0.1126, 0.5418], ["H", "2i", 0.3625, 0.3994, 0.8489], ["H", "2i", 0.4025, 0.2678, 0.6645], ["H", "2i", 0.4774, 0.0952, 0.6666], ["H", "2i", 0.5102, 0.8443, 0.7343], ["O", "2i", 0.0299, 0.6666, 0.4226], ["O", "2i", 0.1097, 0.6534, 0.9687], ["O", "2i", 0.2728, 0.1509, 0.0593], ["O", "2i", 0.3237, 0.4974, 0.1555], ["O", "2i", 0.3533, 0.8248, 0.5176], ["O", "2i", 0.4552, 0.5069, 0.3484], ["O", "2i", 0.4796, 0.877, 0.0612], ["N", "2i", 0.0128, 0.9901, 0.3303], ["N", "2i", 0.091, 0.8488, 0.1739], ["N", "2i", 0.1547, 0.9797, 0.2577], ["N", "2i", 0.147, 0.1341, 0.7061], ["N", "2i", 0.1829, 0.7373, 0.5177], ["N", "2i", 0.2137, 0.3549, 0.8698], ["N", "2i", 0.2957, 0.4671, 0.2506], ["N", "2i", 0.4771, 0.167, 0.0423]], "relaxed_in": "r²SCAN+rVV10", "starting_structure": "a measured one from the Crystallography Open Database"}, "values": {"electron_mass_mₑ": 27, "electron_masses_by_direction_mₑ": {"at 3° from a": 10, "at 12° from the normal to the ab plane": "over 50", "at 12° from b": "over 50"}, "electron_density_of_states_mass_mₑ": 11, "effective_density_of_conduction_states_at_300_K_per_cm3": 9.7e+20, "conduction_bottom_at": "zone-boundary point k = (−0.5, 0.5, 0.5)", "distance_to_the_next_conduction_band_eV": 0.0, "hole_mass_mₑ": 22, "hole_masses_by_direction_mₑ": {"at 3° from c": 11, "at 4° from the normal to the ac plane": 26, "at 7° from the normal to the bc plane": "over 50"}, "hole_density_of_states_mass_mₑ": 12, "effective_density_of_valence_states_at_300_K_per_cm3": 9.8e+20, "valence_top_at": "zone-boundary point k = (0.5, 0, 0)", "distance_to_the_next_valence_band_eV": 0.01}, "ground_state": {"method": "r²SCAN+rVV10", "program": "dft", "energy_above_hull_meV_per_atom": 524, "magnetic_order": "none"}, "notes_on_the_results": {"notes": ["The conduction band comes within 0.02 eV of its bottom at the zone-boundary point k = (0.5, 0, 0) too.", "Electrons, whose edge lies at the zone-boundary point k = (−0.5, 0.5, 0.5): 10.1 mₑ at 3° from a, 93 at 12° from the normal to the ab plane and 410 at 12° from b, with a harmonic mean of 26.7. Their band comes within 0.02 eV of that edge at the zone-boundary point k = (0.5, 0, 0), where the gap counts as direct. Their density-of-states mass, with all bands and valleys, is 11.4 mₑ. At the edge's own wavevector, the next band lies 0.13 eV higher. Among the states within 0.1 eV of the edge, that vertical distance falls to zero.", "Holes, whose edge lies at the zone-boundary point k = (0.5, 0, 0): 10.6 mₑ at 3° from c, 25.5 at 4° from the normal to the ac plane and 170 at 7° from the normal to the bc plane, with a harmonic mean of 21.5. Their density-of-states mass, with all bands and valleys, is 11.5 mₑ. At the edge's own wavevector, the next band lies 0.14 eV lower. Among the states within 0.1 eV of the edge, that vertical distance falls to about 0.01 eV.", "The remaining notes are on the crystal's structure and ground state.", "Its volume ends 7% smaller than in the measured structure from which it began. The calculation leaves out thermal and zero-point expansion."], "on_the_method": {"known_error": "We have no test on crystals of molecules or on bands as narrow as its electrons' and holes', whose masses depend strongly on the functional, and whose real carriers often hop as small polarons."}}, "run_times": {"this_property": ["r²SCAN+rVV10 single point with band energies, 4 runs (62 atoms, 16 k-points): from 24 s (bands at 50 k-points) to 2.1 min (bands at 320 k-points) on 16 vCPUs (Intel Xeon), summing to 4.3 min.", "BoltzTraP2, band interpolation and Boltzmann transport (62 atoms, 9 bands, 266 irreducible k-points): 2 s on 4 vCPUs (AMD EPYC).", "Together these used 69 vCPU-minutes."]}}